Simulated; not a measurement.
{"series": "Core levels after adsorption of fluorinating gases on hydroxylated monoclinic HfO₂(-111), with 2.3 terminal OH and 2.3 bridging OH per nm²", "what_changes": "the gas", "about": "These values are gathered from the members' own records, and the series may have further members that aren't given here. A pair of members is compared in the methods that have both. The methods disagree on it if two put it in opposite orders, each by more than any stated margin, and it's otherwise too close to tell if one is within that margin. Signs are counted likewise. A percentage is null where the mean size is within the margin. Agreement between methods doesn't show that they're right.", "quantities": [{"quantity": "F 1s binding energy from the clean face's vacuum level, in eV", "methods_and_checks": ["Plane-wave PAW DFT in VASP 6.6.1, as the difference of total energies with and without a core hole, corrected on a surface for the hole's periodic images. Each functional takes the same structure, which r²SCAN+rVV10 in our DFT code relaxed, mostly from a learned potential's proposal. Each element's binding energies are tied to one measured line, so the functionals' agreement on their size shows little, and it's their changes between members that test them. The runs have a frozen core, and on our test molecules r²SCAN's 2p shifts of Al, Si, P and S were on average 6 to 7% larger than all-electron PySCF's, by up to 0.6 eV, and some metals' were off by as large a share or more. A small shift whose initial- and final-state parts nearly cancel can be off by a larger one. A member with unlike atoms of an element gives the sort that its note names. Unless the quantity names an element, that atom can be of another element from one member to the next, as the one that binds comes first. Outside metals each face has its own zero, its vacuum level, so a change of binding energy between faces includes that of their potentials, and spectra wouldn't show it as it stands. Members can differ in their site and coverage, and their own records have the known errors."], "members": [{"member": "HF", "note": "1s of F in HF, bonded to H, and to Hf of the surface; its sort is unchecked against measurements", "r²SCAN": 691.72, "HSE06": 691.68, "PBEsol": 691.6}, {"member": "NF3", "note": "1s of F in NF3, bonded to N; its own record has a doubt; its sort is unchecked against measurements. Its energy was slow to settle, probably as electrons drifted into a level that the hole pulls down, so every functional's value may include some or all of that transfer.", "r²SCAN": 693.54, "HSE06": 693.79, "PBEsol": 693.49}, {"member": "SF4", "note": "1s of F in SF4, bonded to Hf of the surface; its own record has a doubt; its sort is unchecked against measurements", "r²SCAN": 689.44, "HSE06": 689.35, "PBEsol": 689.46}, {"member": "SF6", "note": "1s of F in SF6, bonded to S, and to Hf of the surface; its own record has a doubt; its sort is unchecked against measurements. Its energy was slow to settle, probably as electrons drifted into a level that the hole pulls down, so every functional's value may include some or all of that transfer.", "HSE06": 693.87, "PBEsol": 693.64}, {"member": "ClF3", "note": "1s of F in ClF3, bonded to Hf of the surface; its own record has a doubt; its sort is unchecked against measurements. Its energy was slow to settle, probably as electrons drifted into a level that the hole pulls down, so every functional's value may include some or all of that transfer.", "r²SCAN": 689.45, "HSE06": 689.37, "PBEsol": 689.5}, {"member": "XeF2", "note": "1s of F in XeF2, bonded to Xe, and to Hf of the surface; its own record has a doubt; its sort is unchecked against measurements. Its energy was slow to settle, probably as electrons drifted into a level that the hole pulls down, so every functional's value may include some or all of that transfer.", "HSE06": 690.59, "PBEsol": 690.57}]}, {"quantity": "shift of the named atom's line from the free molecule's, in eV", "methods_and_checks": ["Plane-wave PAW DFT in VASP 6.6.1, as the difference of total energies with and without a core hole, corrected on a surface for the hole's periodic images. Each functional takes the same structure, which r²SCAN+rVV10 in our DFT code relaxed, mostly from a learned potential's proposal. Each element's binding energies are tied to one measured line, so the functionals' agreement on their size shows little, and it's their changes between members that test them. The runs have a frozen core, and on our test molecules r²SCAN's 2p shifts of Al, Si, P and S were on average 6 to 7% larger than all-electron PySCF's, by up to 0.6 eV, and some metals' were off by as large a share or more. A small shift whose initial- and final-state parts nearly cancel can be off by a larger one. A member with unlike atoms of an element gives the sort that its note names. Unless the quantity names an element, that atom can be of another element from one member to the next, as the one that binds comes first. Outside metals each face has its own zero, its vacuum level, so a change of binding energy between faces includes that of their potentials, and spectra wouldn't show it as it stands. Members can differ in their site and coverage, and their own records have the known errors."], "members": [{"member": "HF", "note": "1s of F in HF, bonded to H, and to Hf of the surface; counted from free HF's F bonded to H; its sort is unchecked against measurements", "r²SCAN": -2.59, "HSE06": -2.63, "PBEsol": -2.71}, {"member": "NF3", "note": "1s of N in NF3, bonded to 3 F, and to Hf of the surface; counted from free NF3's N bonded to 3 F; its own record has a doubt; its sort is unchecked against measurements. Its energy was slow to settle, probably as electrons drifted into a level that the hole pulls down, so every functional's value may include some or all of that transfer.", "r²SCAN": -1.71, "HSE06": -1.3, "PBEsol": -1.89}, {"member": "SF4", "note": "2p3/2 of S in SF4, bonded to 3 F, and to O of the surface; counted from free SF4's S bonded to 4 F; its own record has a doubt; its sort is unchecked against measurements. Its energy was slow to settle, probably as electrons drifted into a level that the hole pulls down, so every functional's value may include some or all of that transfer.", "r²SCAN": -2.2, "HSE06": -1.95, "PBEsol": -2.25}, {"member": "SF6", "note": "1s of F in SF6, bonded to S, and to Hf of the surface; counted from free SF6's F bonded to S; its own record has a doubt; its sort is unchecked against measurements. Its energy was slow to settle, probably as electrons drifted into a level that the hole pulls down, so every functional's value may include some or all of that transfer.", "HSE06": -1.01, "PBEsol": -1.15}, {"member": "XeF2", "note": "1s of F in XeF2, bonded to Xe, and to Hf of the surface; counted from free XeF2's F bonded to Xe; its own record has a doubt; its sort is unchecked against measurements. Its energy was slow to settle, probably as electrons drifted into a level that the hole pulls down, so every functional's value may include some or all of that transfer.", "HSE06": -0.63, "PBEsol": -0.89}]}, {"quantity": "shift from the substrate's own line, of a surface atom that the species has changed, in eV", "methods_and_checks": ["Plane-wave PAW DFT in VASP 6.6.1, as the difference of total energies with and without a core hole, corrected on a surface for the hole's periodic images. Each functional takes the same structure, which r²SCAN+rVV10 in our DFT code relaxed, mostly from a learned potential's proposal. Each element's binding energies are tied to one measured line, so the functionals' agreement on their size shows little, and it's their changes between members that test them. The runs have a frozen core, and on our test molecules r²SCAN's 2p shifts of Al, Si, P and S were on average 6 to 7% larger than all-electron PySCF's, by up to 0.6 eV, and some metals' were off by as large a share or more. A small shift whose initial- and final-state parts nearly cancel can be off by a larger one. A member with unlike atoms of an element gives the sort that its note names. Unless the quantity names an element, that atom can be of another element from one member to the next, as the one that binds comes first. Outside metals each face has its own zero, its vacuum level, so a change of binding energy between faces includes that of their potentials, and spectra wouldn't show it as it stands. Members can differ in their site and coverage, and their own records have the known errors."], "members": [{"member": "HF", "note": "4f7/2 of surface Hf bonded to 6 O, and to F of the species; its sort is unchecked against measurements", "r²SCAN": 0.3, "HSE06": 0.32, "PBEsol": 0.29}, {"member": "NF3", "note": "4f7/2 of surface Hf bonded to 6 O, and to N of the species; its sort is unchecked against measurements", "r²SCAN": 0.19, "HSE06": 0.21, "PBEsol": 0.18}, {"member": "SF4", "note": "4f7/2 of surface Hf bonded to 6 O, and to F of the species; its own record has a doubt; its sort is unchecked against measurements", "r²SCAN": 0.18, "HSE06": 0.19, "PBEsol": 0.17}, {"member": "SF6", "note": "4f7/2 of surface Hf bonded to 6 O, and to F of the species; its sort is unchecked against measurements", "r²SCAN": -0.09, "HSE06": -0.08, "PBEsol": -0.07}, {"member": "ClF3", "note": "4f7/2 of surface Hf bonded to 6 O, and to F of the species; its own record has a doubt; its sort is unchecked against measurements", "r²SCAN": 0.24, "HSE06": 0.24, "PBEsol": 0.23}, {"member": "XeF2", "note": "4f7/2 of surface Hf bonded to 6 O, and to F of the species; its sort is unchecked against measurements", "r²SCAN": 0.23, "HSE06": 0.25, "PBEsol": 0.22}], "agreement": {"margin": 0.1, "all methods": {"on_each_member's_sign": {"agree": 5, "disagree": 0, "too_close_to_tell": 1}, "on_each_pair's_order": {"agree": 7, "disagree": 0, "too_close_to_tell": 8}}, "HSE06 against r²SCAN": {"on_each_member's_sign": {"agree": 5, "disagree": 0, "too_close_to_tell": 1}, "on_each_pair's_order": {"agree": 7, "disagree": 0, "too_close_to_tell": 8}, "mean_difference": 0.0133, "mean_absolute_difference_as_percent_of_the_mean_size": 6.5, "mean_absolute_difference_in_changes_between_members_as_percent_of_their_mean_size": 6.5}, "PBEsol against r²SCAN": {"on_each_member's_sign": {"agree": 5, "disagree": 0, "too_close_to_tell": 1}, "on_each_pair's_order": {"agree": 7, "disagree": 0, "too_close_to_tell": 8}, "mean_difference": -0.005, "mean_absolute_difference_as_percent_of_the_mean_size": 5.7, "mean_absolute_difference_in_changes_between_members_as_percent_of_their_mean_size": 6.9}}}]}